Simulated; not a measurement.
{"material": "amorphous SiO₂/largely crystalline HfO₂ with an oxide layer of 50% Ca and 50% Ta", "family": "dipole layers between amorphous silica and largely crystalline hafnia", "design": {"dopant": "Ta", "codopant": "Ca", "share": 50}, "added_cations_1e14_per_cm2": {"Ca": 3.63, "Ta": 3.63}, "method": "Learned potentials made this structure. NEP89 quenched the two films, and PET-MAD relaxed them, and then, with every mass set to 25 u, melted the middle of the stack at 5000 K, held it at 3200 K for 4.5 ps, cooled it to 1400 K in 9 ps and then to 100 K, and relaxed it. r²SCAN at 500 eV (PAW, Γ point, dipole correction) then relaxed it for up to 12 steps, towards 0.12 eV/Å. Atoms tagged 0 stayed where the potentials put them, and those tagged 2 moved as one body. The undoped stacks' and crystalline oxides' values were calculated beforehand in the DFT code, with the same PAW files. A threshold shift is the vacuum step of a blank, which is the same stack with a layer of HfO₂, less this stack's.", "check_against_measurements": "This method missed its check: for six elements, differences between mean shifts were 0.32 V off, where 0.25 was allowed and predicting no change gives 0.44. That supports a large change's direction, and not its size. The other quantities are unchecked. No measured shift was compared for Ca.", "limits": "There is no silicon channel, gate metal or fixed charge, and the layer was put at the interface by hand. The potentials have no explicit long-range electrostatics. PET-MAD's energies favour large dipoles more than r²SCAN's do, so it probably exaggerates differences between layers. The slab's free faces can set its gap. The melt's height is fixed by an assumed volume for each oxide, which the added thickness mostly repeats.", "note": "This is one small glass. Its step scatters from glass to glass by 0.6 to 1.2 V, depending on the layer, so only the mean of many is a prediction. A state's shares are as the DFT code divides it among the atoms, and another division would give other shares.", "zero_of_the_shifts": "The blank only adds HfO₂ to HfO₂, which should shift nothing, yet its vacuum step lies 0.26 ± 0.05 V from that of the stack with no layer, for an unknown cause. So the zero of these shifts is unsure by about that much, and those from the blank were mostly more negative than the measured ones.", "threshold_shift_of_all_cells_V": {"mean": -0.554, "standard_error": 0.076, "cells": 128, "mean_from_the_stack_with_no_layer": -0.289}, "r2SCAN": {"vacuum_step_hafnia_less_silica_eV": -0.562, "slab_gap_eV": 3.93, "highest_filled_state_shares": {"O": 0.95, "Si": 0.0, "Hf": 0.04, "Ta": 0.0, "Ca": 0.0}, "lowest_empty_state_shares": {"O": 0.36, "Si": 0.0, "Hf": 0.1, "Ta": 0.54, "Ca": 0.0}, "threshold_shift_V": -1.823, "largest_force_left_eV_per_angstrom": 0.117, "dopants": {"Ca": {"effective_coordination_number": 4.73, "oxygen_bond_angstrom": 2.378, "share_of_its_oxygens_on_Si": 0.7, "share_of_its_oxygens_on_Hf": 0.6}, "Ta": {"effective_coordination_number": 4.96, "oxygen_bond_angstrom": 1.95, "share_of_its_oxygens_on_Si": 0.18, "share_of_its_oxygens_on_Hf": 0.65}}, "Si_O_Si_bridges": 40, "oxygens_on_one_Si": 17, "O_O_bonds": 0}, "structure_from_the_learned_potentials": {"cell_angstrom": [10.5, 10.5, 29.0], "elements": "O Si Si Si O O O Si O O O Si Si O Si O Si Si Si O Si O O Si O O O Si Si O O O O O Si O O Si O O Si O O O O Si O O Si O O O O Si O Si O O O Si Si O O Si O O O O O O O O Hf O O Hf O O O O Hf O O Hf Hf O Hf O O O Hf O Hf O O O O O Hf O Hf O O O Hf O O Hf O O Hf Hf O O Hf O O O O Hf Hf O O O O Hf O Hf O O Hf O O O Hf O O O Hf O Hf O O Hf O O Ta O Ca O Ca Ta Ca O O O O Ca O Ta O O O O Ta O", "tags": "1110001111100100011011100101100111000101100000110010101100000111001000012121221112122112221111122121211122121111212222112211112222121122222211211111111111111111111111", "positions_angstrom": [[3.255, 5.615, 11.721], [4.034, 5.895, 10.293], [6.628, 7.031, 9.228], [1.159, 3.825, 5.87], [6.919, 7.622, 5.886], [6.469, 1.469, 6.108], [9.964, 4.292, 9.838], [3.442, 5.203, 13.347], [3.643, 6.728, 13.989], [10.06, 10.146, 12.557], [6.224, 10.249, 12.621], [8.874, 3.632, 6.196], [10.361, 4.846, 8.371], [5.054, 2.847, 16.789], [3.841, 4.795, 5.674], [1.033, 4.197, 7.457], [7.846, 0.888, 6.785], [7.42, 1.392, 9.814], [3.39, 8.937, 9.818], [4.77, 3.497, 5.275], [8.305, 4.443, 10.33], [0.259, 0.873, 10.357], [2.605, 1.86, 16.238], [8.081, 8.376, 6.77], [1.217, 0.791, 8.107], [8.424, 4.543, 11.9], [1.856, 8.238, 7.288], [4.0, 1.708, 17.163], [0.829, 10.321, 9.326], [8.982, 2.022, 6.489], [10.392, 9.069, 8.74], [5.558, 6.347, 10.361], [4.316, 9.324, 11.078], [0.22, 6.839, 11.762], [2.26, 1.358, 7.004], [3.602, 4.779, 7.273], [3.718, 9.927, 8.498], [9.831, 0.987, 11.69], [2.317, 4.683, 5.082], [7.586, 3.027, 9.826], [10.12, 6.891, 13.276], [7.567, 8.204, 8.329], [1.594, 2.268, 5.856], [10.159, 4.002, 5.244], [4.715, 6.122, 5.353], [6.066, 3.047, 6.158], [3.297, 7.294, 9.684], [5.983, 0.709, 10.208], [0.318, 7.854, 7.764], [0.245, 6.421, 8.537], [2.594, 10.267, 14.11], [8.157, 9.908, 6.229], [0.592, 7.884, 14.126], [4.162, 3.597, 8.216], [8.37, 0.731, 10.961], [5.898, 9.821, 11.108], [7.372, 3.883, 5.634], [3.384, 2.216, 7.817], [7.768, 0.681, 8.37], [3.17, 9.232, 7.121], [5.41, 7.195, 6.362], [3.92, 4.357, 9.646], [7.84, 5.895, 9.627], [6.703, 0.774, 13.813], [5.585, 6.609, 7.878], [2.811, 0.039, 6.228], [1.906, 9.457, 10.23], [9.612, 7.793, 6.643], [8.996, 4.578, 7.518], [4.389, 8.449, 6.43], [5.712, 3.369, 7.73], [6.743, 8.539, 10.535], [4.09, 0.126, 23.489], [4.727, 4.299, 13.654], [5.562, 0.127, 22.104], [2.53, 0.111, 19.64], [2.797, 8.883, 23.862], [8.082, 7.125, 21.91], [7.058, 8.82, 20.342], [7.213, 1.913, 20.162], [0.138, 5.271, 18.639], [8.085, 3.626, 21.911], [9.29, 7.028, 18.314], [4.09, 3.626, 23.492], [6.674, 5.379, 22.396], [1.604, 10.131, 17.985], [8.897, 3.562, 13.742], [5.557, 7.127, 22.102], [10.491, 1.876, 23.912], [10.49, 8.877, 23.915], [5.829, 3.299, 14.946], [9.28, 5.445, 20.216], [8.095, 3.758, 19.753], [9.454, 9.821, 18.937], [1.765, 5.395, 20.171], [2.836, 0.127, 21.904], [5.238, 8.875, 23.918], [1.242, 7.202, 18.322], [9.342, 3.626, 23.493], [1.614, 8.889, 20.325], [1.423, 5.38, 22.39], [3.655, 1.782, 18.772], [9.158, 8.3, 16.149], [7.549, 4.264, 15.079], [1.427, 1.878, 22.389], [0.306, 7.129, 22.1], [6.492, 7.258, 18.316], [6.677, 1.876, 22.398], [9.719, 3.413, 18.85], [1.647, 1.843, 20.304], [7.83, 0.034, 19.701], [7.988, 7.002, 19.816], [5.562, 3.627, 22.105], [6.698, 5.457, 20.246], [1.426, 8.879, 22.388], [0.311, 0.128, 22.099], [10.488, 5.378, 23.915], [5.235, 5.378, 23.918], [4.027, 6.966, 18.098], [2.692, 3.497, 19.643], [9.34, 7.127, 23.492], [8.088, 0.12, 21.912], [4.38, 4.506, 19.214], [4.024, 9.141, 19.35], [7.251, 4.532, 17.99], [10.457, 8.736, 17.628], [2.834, 3.629, 21.908], [9.345, 0.124, 23.491], [8.048, 5.379, 23.866], [8.051, 1.879, 23.867], [9.491, 9.365, 14.495], [2.794, 5.382, 23.861], [2.602, 8.425, 16.125], [5.261, 8.266, 16.127], [6.675, 8.877, 22.395], [2.83, 7.136, 21.906], [0.309, 3.629, 22.1], [2.798, 1.879, 23.861], [4.087, 7.128, 23.49], [5.238, 1.876, 23.918], [1.246, 3.916, 15.885], [0.381, 10.159, 15.826], [8.048, 8.876, 23.868], [2.671, 7.304, 19.653], [8.734, 7.784, 13.282], [9.925, 5.401, 13.865], [5.306, 8.91, 17.851], [2.566, 5.502, 16.121], [8.995, 8.377, 11.046], [1.691, 3.86, 17.998], [8.402, 6.12, 16.18], [2.28, 10.35, 15.876], [0.724, 4.551, 11.876], [10.052, 2.43, 12.315], [5.472, 1.308, 14.702], [4.167, 0.065, 16.948], [10.37, 5.13, 16.654], [2.286, 8.482, 12.849], [10.324, 2.925, 14.967], [5.617, 5.442, 18.179], [6.628, 10.174, 18.114], [7.267, 2.283, 13.412], [7.898, 0.012, 14.571], [2.082, 4.438, 13.774], [3.71, 6.894, 15.964], [5.285, 5.534, 16.32]]}, "structure_after_r2SCAN": {"cell_angstrom": [10.5, 10.5, 29.0], "elements": "O Si Si Si O O O Si O O O Si Si O Si O Si Si Si O Si O O Si O O O Si Si O O O O O Si O O Si O O Si O O O O Si O O Si O O O O Si O Si O O O Si Si O O Si O O O O O O O O Hf O O Hf O O O O Hf O O Hf Hf O Hf O O O Hf O Hf O O O O O Hf O Hf O O O Hf O O Hf O O Hf Hf O O Hf O O O O Hf Hf O O O O Hf O Hf O O Hf O O O Hf O O O Hf O Hf O O Hf O O Ta O Ca O Ca Ta Ca O O O O Ca O Ta O O O O Ta O", "tags": "1110001111100100011011100101100111000101100000110010101100000111001000012121221112122112221111122121211122121111212222112211112222121122222211211111111111111111111111", "positions_angstrom": [[3.136, 5.638, 11.66], [3.976, 5.889, 10.276], [6.577, 7.041, 9.234], [1.159, 3.825, 5.87], [6.919, 7.622, 5.886], [6.469, 1.469, 6.108], [9.929, 4.275, 9.819], [3.285, 5.318, 13.298], [3.48, 6.85, 13.911], [9.999, 10.056, 12.442], [6.188, 10.192, 12.533], [8.874, 3.632, 6.196], [10.361, 4.846, 8.371], [4.783, 2.999, 16.575], [3.841, 4.795, 5.674], [1.033, 4.197, 7.457], [7.846, 0.888, 6.785], [7.37, 1.394, 9.791], [3.344, 8.928, 9.801], [4.77, 3.497, 5.275], [8.257, 4.441, 10.289], [0.192, 0.902, 10.325], [2.278, 2.13, 16.158], [8.081, 8.376, 6.77], [1.217, 0.791, 8.107], [8.362, 4.507, 11.857], [1.856, 8.238, 7.288], [3.667, 1.965, 17.065], [0.796, 10.34, 9.326], [8.982, 2.022, 6.489], [10.392, 9.069, 8.74], [5.507, 6.304, 10.349], [4.253, 9.326, 11.063], [0.056, 6.76, 11.693], [2.26, 1.358, 7.004], [3.602, 4.779, 7.273], [3.718, 9.927, 8.498], [9.762, 0.952, 11.665], [2.317, 4.683, 5.082], [7.535, 3.028, 9.779], [9.971, 6.856, 13.207], [7.567, 8.204, 8.329], [1.594, 2.268, 5.856], [10.159, 4.002, 5.244], [4.715, 6.122, 5.353], [6.066, 3.047, 6.158], [3.269, 7.296, 9.632], [5.93, 0.689, 10.14], [0.318, 7.854, 7.764], [0.245, 6.421, 8.537], [2.208, 10.623, 13.996], [8.157, 9.908, 6.229], [0.41, 7.875, 14.055], [4.162, 3.597, 8.216], [8.296, 0.739, 10.949], [5.831, 9.797, 11.03], [7.372, 3.883, 5.634], [3.384, 2.216, 7.817], [7.768, 0.681, 8.37], [3.17, 9.232, 7.121], [5.41, 7.195, 6.362], [3.884, 4.342, 9.639], [7.809, 5.909, 9.625], [6.554, 0.771, 13.705], [5.585, 6.609, 7.878], [2.811, 0.039, 6.228], [1.874, 9.481, 10.223], [9.612, 7.793, 6.643], [8.996, 4.578, 7.518], [4.389, 8.449, 6.43], [5.712, 3.369, 7.73], [6.631, 8.492, 10.446], [3.737, 0.465, 23.385], [4.566, 4.395, 13.577], [5.21, 0.466, 22.0], [2.149, 0.424, 19.526], [2.445, 9.223, 23.758], [7.73, 7.464, 21.806], [6.697, 9.169, 20.242], [6.858, 2.248, 20.062], [-0.2, 5.558, 18.574], [7.733, 3.965, 21.807], [8.992, 7.304, 18.251], [3.737, 3.966, 23.388], [6.321, 5.718, 22.292], [1.251, 10.407, 17.863], [8.728, 3.557, 13.727], [5.204, 7.467, 21.998], [10.138, 2.215, 23.808], [10.138, 9.217, 23.811], [5.635, 3.26, 14.762], [8.923, 5.756, 20.134], [7.758, 4.076, 19.656], [9.058, 10.074, 18.806], [1.429, 5.713, 20.063], [2.484, 0.466, 21.8], [4.885, 9.214, 23.814], [0.952, 7.511, 18.179], [8.989, 3.965, 23.389], [1.238, 9.211, 20.214], [1.071, 5.72, 22.286], [3.334, 2.083, 18.669], [8.862, 8.349, 16.021], [7.322, 4.26, 14.993], [1.074, 2.218, 22.285], [-0.047, 7.469, 21.996], [6.181, 7.62, 18.257], [6.324, 2.216, 22.294], [9.39, 3.699, 18.792], [1.308, 2.165, 20.194], [7.476, 0.366, 19.592], [7.67, 7.364, 19.723], [5.209, 3.967, 22.001], [6.344, 5.82, 20.131], [1.074, 9.218, 22.284], [-0.042, 0.467, 21.995], [10.136, 5.717, 23.811], [4.883, 5.717, 23.814], [3.721, 7.266, 18.023], [2.379, 3.808, 19.561], [8.987, 7.466, 23.388], [7.735, 0.46, 21.808], [4.078, 4.76, 19.094], [3.646, 9.45, 19.241], [6.947, 4.868, 17.888], [10.102, 8.975, 17.523], [2.482, 3.968, 21.804], [8.992, 0.464, 23.387], [7.696, 5.718, 23.762], [7.698, 2.218, 23.763], [9.271, 9.335, 14.374], [2.442, 5.722, 23.757], [2.4, 8.712, 15.895], [4.981, 8.57, 16.055], [6.323, 9.216, 22.291], [2.478, 7.475, 21.802], [-0.043, 3.968, 21.996], [2.446, 2.219, 23.757], [3.734, 7.468, 23.386], [4.886, 2.216, 23.814], [0.948, 4.176, 15.84], [0.053, 10.23, 15.716], [7.696, 9.215, 23.764], [2.324, 7.644, 19.546], [8.572, 7.732, 13.159], [9.801, 5.371, 13.826], [4.972, 9.241, 17.758], [2.282, 5.775, 16.059], [8.938, 8.268, 10.927], [1.371, 4.141, 17.923], [8.015, 6.205, 16.097], [1.942, 10.605, 15.773], [0.602, 4.491, 11.89], [9.956, 2.367, 12.358], [5.263, 1.267, 14.525], [3.806, 0.326, 16.86], [10.039, 5.364, 16.589], [2.097, 8.713, 12.916], [10.107, 2.99, 15.012], [5.319, 5.798, 18.159], [6.263, 10.539, 18.018], [7.088, 2.29, 13.294], [7.764, 0.084, 14.489], [1.932, 4.568, 13.749], [3.473, 7.119, 15.882], [5.049, 5.892, 16.28]]}, "run_times": ["melt and quench of 2 cells with the learned potential PET-MAD, 64 runs (166 atoms): 2,098 to 5,606 s each on 4 vCPUs (AMD EPYC, Intel Xeon).", "r²SCAN relaxation, 128 runs (166 atoms): 123 to 838 s each on 16 vCPUs (AMD EPYC, Intel Xeon).", "HSE06 single point, 4 runs (166 atoms): 647 to 908 s each on 16 vCPUs (AMD EPYC, Intel Xeon)."]}